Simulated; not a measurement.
{"formula": "Am2O2S", "space_group": "P-3m1", "property": "relaxed structure and formation energy", "method": {"name": "r²SCAN", "program": "dft", "known_error": "On compounds of Pa to Cm in our tests, with or without rVV10, it missed over 50 measured formation enthalpies by 0.07 to 0.08 eV per atom and 147 volumes by 2.2% on average."}, "notes": ["DFT took every step of the relaxation. No distortion of lower symmetry was looked for, except any that an order of spins or orbitals brings, so the crystal may be unstable against one.", "The values with spin–orbit coupling rest on a further run, with no atom moved and the spins started along c. All the others leave it out. With Pa to Cm we haven't tested the coupling's effect on the formation energy against measurement, and it can differ much between functionals and between programs.", "The hull is built from a list of measured and predicted phases of these elements, in the same method. Most of those were relaxed by a learned potential and then loosely by DFT, which in a few left the potential's cell as it was.", "In our tests the cohesive energies of Th to Cm missed by up to 1 eV per atom.", "The density takes Am's mass number as 243.", "The states at the Fermi level are averaged over about 0.1 eV.", "Nearly all the compounds of Am from which the hull is built are copies of like elements' compounds, so a missing competing phase is likelier than usual.", "A partly filled 5f shell has several states in r²SCAN, and a calculation can end in one that is up to 0.1 eV per atom above the lowest, with another gap and another ranking of the magnetic orders. In our tests against measurement, r²SCAN bound trivalent americium too weakly, by about 0.8 eV for each Am atom, and tetravalent by 0.4. So it can make americium divalent where it really isn't.", "The moments on americium are the spins alone, without the orbital moment. In trivalent americium, the usual kind, the orbital moment cancels the spin, so americium may really have no moment.", "Americium has no stable isotope, so this crystal is radioactive.", "r²SCAN can give a metal moments that are too large, or that the real one lacks, and can choose the wrong order."], "caution": "Some of these results are doubtful; see the notes after them.", "values": {"formation_energy_eV_per_atom": -2.934, "energy_above_hull_meV_per_atom": 0, "cohesive_energy_eV_per_atom": 5.58, "band_gap_eV": 0.0, "states_at_fermi_level_per_eV_per_atom": 0.52, "unenhanced_sommerfeld_coefficient_mJ_per_K2_per_mol_of_atoms": 1.24, "density_g_per_cm3": 10.24, "volume_Å3_per_atom": 17.85, "magnetic_order": "ferromagnetic", "kind_of_order_is_decided_in_this_method": true, "net_moment_μB_per_formula_unit": 12.0, "formation_energy_with_spin_orbit_eV_per_atom": -2.999, "band_gap_with_spin_orbit_eV": 0.0, "states_at_fermi_level_with_spin_orbit_per_eV_per_atom": 0.88, "dimensions_of_bonding": 3, "is_polar": false, "nearest_neighbours_Å": {"Am–O": 2.35, "Am–S": 2.94}, "neighbours": {"Am": "4 O at 2.35 Å and 3 S at 2.94 Å", "O": "4 Am at 2.35 Å", "S": "6 Am at 2.94 Å"}, "shortest_distances_of_other_pairs_Å": {"Am–Am": 3.74}, "lowest_mixture_of_other_formulas": [{"formula": "Am2O3", "space_group": "Ia-3", "share_of_atoms": 0.5, "formation_energy_eV_per_atom": -3.215}, {"formula": "Am2OS2", "space_group": "Pnma", "share_of_atoms": 0.5, "formation_energy_eV_per_atom": -2.465, "structure_is_by_analogy": true}], "energy_above_that_mixture_meV_per_atom": -94}, "structure": {"cell": {"a": 3.913, "c": 6.732}, "sites": [["Am", "2d", "1/3", "2/3", 0.2785], ["O", "2d", "1/3", "2/3", 0.6269], ["S", "1a", 0, 0, 0]], "relaxed_in": "r²SCAN", "before_relaxation": {"source": "a guess, made by putting other elements into another crystal's structure, with its cell estimated from like compounds, by learned potentials and a fit to DFT's volumes", "space_group": "P-3m1", "cell": {"a": 3.935, "c": 6.695}, "sites": [["Am", "2d", "1/3", "2/3", 0.2768], ["O", "2d", "1/3", "2/3", 0.6261], ["S", "1a", 0, 0, 0]]}}, "notes_on_the_results": {"notes": ["Through its 4 O and 3 S, Am shares edges with 12 Am, and corners with 3 Am.", "The formation energy is relative to distorted double hcp Am (antiferromagnetic in r²SCAN, unlike the real metal), O₂ molecules and orthorhombic S₈.", "Another structure of this formula, one built by analogy with a form of Pu₂O₂Te, in space group I4/mmm, lies 115 meV per atom above the crystal.", "The relaxed crystal is itself among the listed phases, one built by analogy with a form of Pu₂O₂S.", "r²SCAN puts the filled 5f levels of americium too high and the empty ones too low, which can close a gap, and then makes its magnetic order unreliable. Such salts are usually insulators, so the real crystal may well have a gap.", "Spin–orbit coupling's change in the states at the Fermi level is so large that it may come from a sharp peak in the density of states, and is then unreliable."]}, "run_times": {"relaxation_and_ground_state": ["r²SCAN single point, 7 runs (spin-polarised): from 21 s (5 atoms, 144 k-points) to 2.1 min (5 atoms, 1,352 k-points) on 4 vCPUs (Intel Xeon), summing to 5.5 min.", "r²SCAN single point, 6 runs (spin-polarised): from 14 s (10 atoms, 676 k-points) to 57 s (20 atoms, 144 k-points, light settings) on 16 vCPUs, summing to 2.4 min.", "r²SCAN relaxation, 2 runs (spin-polarised): 23 s (5 atoms, 450 k-points, 7 steps) and 39 s (10 atoms, 676 k-points, 5 steps) on 16 vCPUs (AMD EPYC).", "r²SCAN single point with band energies (5 atoms, 1,352 k-points, bands at 320 k-points, spin-polarised): 16 s on 16 vCPUs (AMD EPYC).", "r²SCAN single point with band energies (5 atoms, 1,352 k-points, bands at 9 k-points, spin-polarised): 1.8 min on 4 vCPUs (Intel Xeon).", "r²SCAN single point with density of states (5 atoms, 243 k-points, 1,944-point k-mesh for the density of states, spin-polarised): 48 s on 4 vCPUs (Intel Xeon).", "r²SCAN+SOC single point with density of states (5 atoms, 243 k-points, 1,944-point k-mesh for the density of states): 22 s on 16 vCPUs (AMD EPYC).", "Together these used 98 vCPU-minutes."]}}